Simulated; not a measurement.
{"series": "Fluorite oxides with 1 Co on cation sites and 1 anion vacancy, in a cell of 32 formula units, stress-free", "what_changes": "the host", "about": "These values are gathered from the members' own records, and the series may have further members that aren't given here. A pair of members is compared in the methods that have both. The methods disagree on it if two put it in opposite orders, each by more than any stated margin, and it's otherwise too close to tell if one is within that margin. Signs are counted likewise. A percentage is null where the mean size is within the margin. Agreement between methods doesn't show that they're right.", "quantities": [{"quantity": "the monoclinic (P2₁/c) phase's energy over the polar phase's, in meV per formula unit", "methods_and_checks": ["DFT, from structures that the learned potential PET-MAD proposed. Each semilocal functional has its own relaxations, and any other method is a single point on those of r²SCAN+rVV10. The nearest checks against measurements follow, for r²SCAN+rVV10. The tetragonal phase's energy over the monoclinic's at 0 K, against the heats of that change in hot HfO2 and ZrO2: 28% too high on 2 values (mark 30%); the change is 98% off. This missed our marks. Whether the dopants with which one lab found a high remanent polarisation (Y, La, Sr, Ba, Nd, Sm and Er) favour polar over monoclinic HfO2, at 6.25%, more than those with a low one (Al, Ga, In, Mg, Co and Ni): 42 of 42 pairs go the right way. This met our marks. The order within either group wasn't tested. Which way HfO2's phases move with more Y, Sr, Ba, Mg or Ce, against experiment: 5 of 6 go the right way. This met our marks. The wrong one is Mg's."], "members": [{"member": "Hf0.5Zr0.5O2", "r²SCAN+rVV10": -39.3, "r²SCAN": -55.5, "PBEsol": -56.2, "LDA": -44.4, "HSE06": -66.4}, {"member": "HfO2", "r²SCAN+rVV10": -46.5, "r²SCAN": -63.3, "PBEsol": -62.2, "LDA": -51.7, "HSE06": -71.2}, {"member": "ZrO2", "r²SCAN+rVV10": -36.1, "r²SCAN": -51.6, "PBEsol": -53.6, "LDA": -41.2, "HSE06": -63.9}], "agreement": {"margin": 2.0, "all methods": {"on_each_member's_sign": {"agree": 3, "disagree": 0}, "on_each_pair's_order": {"agree": 3, "disagree": 0}}, "r²SCAN against r²SCAN+rVV10": {"on_each_member's_sign": {"agree": 3, "disagree": 0}, "on_each_pair's_order": {"agree": 3, "disagree": 0}, "mean_difference": -16.2, "mean_absolute_difference_as_percent_of_the_mean_size": 39.8, "mean_absolute_difference_in_changes_between_members_as_percent_of_their_mean_size": 12.5}, "PBEsol against r²SCAN+rVV10": {"on_each_member's_sign": {"agree": 3, "disagree": 0}, "on_each_pair's_order": {"agree": 3, "disagree": 0}, "mean_difference": -16.7, "mean_absolute_difference_as_percent_of_the_mean_size": 41.1, "mean_absolute_difference_in_changes_between_members_as_percent_of_their_mean_size": 17.3}, "LDA against r²SCAN+rVV10": {"on_each_member's_sign": {"agree": 3, "disagree": 0}, "on_each_pair's_order": {"agree": 3, "disagree": 0}, "mean_difference": -5.13, "mean_absolute_difference_as_percent_of_the_mean_size": 12.6, "mean_absolute_difference_in_changes_between_members_as_percent_of_their_mean_size": 1.0}, "HSE06 against r²SCAN+rVV10": {"on_each_member's_sign": {"agree": 3, "disagree": 0}, "on_each_pair's_order": {"agree": 3, "disagree": 0}, "mean_difference": -26.5, "mean_absolute_difference_as_percent_of_the_mean_size": 65.3, "mean_absolute_difference_in_changes_between_members_as_percent_of_their_mean_size": 29.8}}}, {"quantity": "the tetragonal (P4₂/nmc) phase's energy over the polar phase's, in meV per formula unit", "methods_and_checks": ["DFT, from structures that the learned potential PET-MAD proposed. Each semilocal functional has its own relaxations, and any other method is a single point on those of r²SCAN+rVV10. The nearest checks against measurements follow, for r²SCAN+rVV10. The tetragonal phase's energy over the monoclinic's at 0 K, against the heats of that change in hot HfO2 and ZrO2: 28% too high on 2 values (mark 30%); the change is 98% off. This missed our marks. Whether the dopants with which one lab found a high remanent polarisation (Y, La, Sr, Ba, Nd, Sm and Er) favour polar over monoclinic HfO2, at 6.25%, more than those with a low one (Al, Ga, In, Mg, Co and Ni): 42 of 42 pairs go the right way. This met our marks. The order within either group wasn't tested. Which way HfO2's phases move with more Y, Sr, Ba, Mg or Ce, against experiment: 5 of 6 go the right way. This met our marks. The wrong one is Mg's."], "members": [{"member": "Hf0.5Zr0.5O2", "r²SCAN+rVV10": 37.2, "r²SCAN": 40.3, "PBEsol": 35.5, "LDA": 23.3, "HSE06": 38.3}, {"member": "HfO2", "note": "Its own record lists a doubt. In r²SCAN, the tetragonal phase relaxed to a structure nearer to the polar phase.", "r²SCAN+rVV10": 60.1, "PBEsol": 55.7, "LDA": 49.4, "HSE06": 55.8}, {"member": "ZrO2", "r²SCAN+rVV10": 15.3, "r²SCAN": 20.1, "PBEsol": 15.4, "LDA": -1.3, "HSE06": 20.9}], "agreement": {"margin": 2.0, "all methods": {"on_each_member's_sign": {"agree": 2, "disagree": 0, "too_close_to_tell": 1}, "on_each_pair's_order": {"agree": 3, "disagree": 0}}, "PBEsol against r²SCAN+rVV10": {"on_each_member's_sign": {"agree": 3, "disagree": 0}, "on_each_pair's_order": {"agree": 3, "disagree": 0}, "mean_difference": -2.0, "mean_absolute_difference_as_percent_of_the_mean_size": 5.5, "mean_absolute_difference_in_changes_between_members_as_percent_of_their_mean_size": 10.0}, "LDA against r²SCAN+rVV10": {"on_each_member's_sign": {"agree": 2, "disagree": 0, "too_close_to_tell": 1}, "on_each_pair's_order": {"agree": 3, "disagree": 0}, "mean_difference": -13.7, "mean_absolute_difference_as_percent_of_the_mean_size": 36.6, "mean_absolute_difference_in_changes_between_members_as_percent_of_their_mean_size": 13.2}, "HSE06 against r²SCAN+rVV10": {"on_each_member's_sign": {"agree": 3, "disagree": 0}, "on_each_pair's_order": {"agree": 3, "disagree": 0}, "mean_difference": 0.8, "mean_absolute_difference_as_percent_of_the_mean_size": 9.8, "mean_absolute_difference_in_changes_between_members_as_percent_of_their_mean_size": 22.1}, "r²SCAN against r²SCAN+rVV10": {"on_each_member's_sign": {"agree": 2, "disagree": 0}, "on_each_pair's_order": {"agree": 1, "disagree": 0}, "mean_difference": 3.95, "mean_absolute_difference_as_percent_of_the_mean_size": 15.0, "mean_absolute_difference_in_changes_between_members_as_percent_of_their_mean_size": 7.8}}}, {"quantity": "the polar phase's gap, in eV", "methods_and_checks": ["DFT, from structures that the learned potential PET-MAD proposed. Each semilocal functional has its own relaxations, and any other method is a single point on those of r²SCAN+rVV10. The gap counts a defect's level. The nearest checks against measurements follow. The HSE06 gap, against a film of Hf0.5Zr0.5O2: 6% too high on 1 value (mark 10%). This met our marks."], "members": [{"member": "Hf0.5Zr0.5O2", "r²SCAN+rVV10": 2.14, "r²SCAN": 2.18, "PBEsol": 0.77, "LDA": 0.39, "HSE06": 4.33}, {"member": "HfO2", "r²SCAN+rVV10": 2.14, "r²SCAN": 2.2, "PBEsol": 0.79, "LDA": 0.41, "HSE06": 4.38}, {"member": "ZrO2", "r²SCAN+rVV10": 2.1, "r²SCAN": 2.15, "PBEsol": 0.74, "LDA": 0.37, "HSE06": 4.26}], "agreement": {"margin": 0.03, "all methods": {"on_each_member's_sign": {"agree": 3, "disagree": 0}, "on_each_pair's_order": {"agree": 1, "disagree": 0, "too_close_to_tell": 2}}, "r²SCAN against r²SCAN+rVV10": {"on_each_member's_sign": {"agree": 3, "disagree": 0}, "on_each_pair's_order": {"agree": 1, "disagree": 0, "too_close_to_tell": 2}, "mean_difference": 0.05, "mean_absolute_difference_as_percent_of_the_mean_size": 2.4, "mean_absolute_difference_in_changes_between_members_as_percent_of_their_mean_size": null}, "PBEsol against r²SCAN+rVV10": {"on_each_member's_sign": {"agree": 3, "disagree": 0}, "on_each_pair's_order": {"agree": 1, "disagree": 0, "too_close_to_tell": 2}, "mean_difference": -1.36, "mean_absolute_difference_as_percent_of_the_mean_size": 63.9, "mean_absolute_difference_in_changes_between_members_as_percent_of_their_mean_size": null}, "LDA against r²SCAN+rVV10": {"on_each_member's_sign": {"agree": 3, "disagree": 0}, "on_each_pair's_order": {"agree": 1, "disagree": 0, "too_close_to_tell": 2}, "mean_difference": -1.74, "mean_absolute_difference_as_percent_of_the_mean_size": 81.7, "mean_absolute_difference_in_changes_between_members_as_percent_of_their_mean_size": null}, "HSE06 against r²SCAN+rVV10": {"on_each_member's_sign": {"agree": 3, "disagree": 0}, "on_each_pair's_order": {"agree": 2, "disagree": 0, "too_close_to_tell": 1}, "mean_difference": 2.2, "mean_absolute_difference_as_percent_of_the_mean_size": 103.3, "mean_absolute_difference_in_changes_between_members_as_percent_of_their_mean_size": null}}}, {"quantity": "the barrier to uniform reversal by the tetragonal structure, in meV per formula unit", "methods_and_checks": ["DFT, from structures that the learned potential PET-MAD proposed. Each semilocal functional has its own relaxations, and any other method is a single point on those of r²SCAN+rVV10. A barrier is its top over the starting state, so it leaves out the larger climb from any lower structure on the way. Barriers have no measured values. The nearest checks against measurements follow, for r²SCAN+rVV10. The steepest slope of a uniform reversal's energy against its polarisation, on the route where it's least, against the coercive fields along c of (111) HfO2 films with Ce, Y or Zr: 7.7 times as large on 5 values (mark 50%). This missed our marks. Films switch by nuclei and moving walls."], "members": [{"member": "Hf0.5Zr0.5O2", "r²SCAN+rVV10": 48.4, "r²SCAN": 48.5, "PBEsol": 46.8, "LDA": 43.0, "HSE06": 46.1}, {"member": "HfO2", "r²SCAN+rVV10": 67.1, "r²SCAN": 67.8, "PBEsol": 63.5, "LDA": 60.8, "HSE06": 61.8}, {"member": "ZrO2", "r²SCAN+rVV10": 30.8, "r²SCAN": 30.7, "PBEsol": 31.0, "LDA": 27.1, "HSE06": 30.6}], "agreement": {"margin": 2.0, "all methods": {"on_each_member's_sign": {"agree": 3, "disagree": 0}, "on_each_pair's_order": {"agree": 3, "disagree": 0}}, "r²SCAN against r²SCAN+rVV10": {"on_each_member's_sign": {"agree": 3, "disagree": 0}, "on_each_pair's_order": {"agree": 3, "disagree": 0}, "mean_difference": 0.233, "mean_absolute_difference_as_percent_of_the_mean_size": 0.6, "mean_absolute_difference_in_changes_between_members_as_percent_of_their_mean_size": 2.2}, "PBEsol against r²SCAN+rVV10": {"on_each_member's_sign": {"agree": 3, "disagree": 0}, "on_each_pair's_order": {"agree": 3, "disagree": 0}, "mean_difference": -1.67, "mean_absolute_difference_as_percent_of_the_mean_size": 3.7, "mean_absolute_difference_in_changes_between_members_as_percent_of_their_mean_size": 10.5}, "LDA against r²SCAN+rVV10": {"on_each_member's_sign": {"agree": 3, "disagree": 0}, "on_each_pair's_order": {"agree": 3, "disagree": 0}, "mean_difference": -5.13, "mean_absolute_difference_as_percent_of_the_mean_size": 10.5, "mean_absolute_difference_in_changes_between_members_as_percent_of_their_mean_size": 7.2}, "HSE06 against r²SCAN+rVV10": {"on_each_member's_sign": {"agree": 3, "disagree": 0}, "on_each_pair's_order": {"agree": 3, "disagree": 0}, "mean_difference": -2.6, "mean_absolute_difference_as_percent_of_the_mean_size": 5.3, "mean_absolute_difference_in_changes_between_members_as_percent_of_their_mean_size": 14.0}}}, {"quantity": "the barrier to uniform reversal across the cation planes, in meV per formula unit", "methods_and_checks": ["DFT, from structures that the learned potential PET-MAD proposed. Each semilocal functional has its own relaxations, and any other method is a single point on those of r²SCAN+rVV10. A barrier is its top over the starting state, so it leaves out the larger climb from any lower structure on the way. Barriers have no measured values. The nearest checks against measurements follow, for r²SCAN+rVV10. The steepest slope of a uniform reversal's energy against its polarisation, on the route where it's least, against the coercive fields along c of (111) HfO2 films with Ce, Y or Zr: 7.7 times as large on 5 values (mark 50%). This missed our marks. Films switch by nuclei and moving walls."], "members": [{"member": "Hf0.5Zr0.5O2", "r²SCAN+rVV10": 142.3, "r²SCAN": 154.0, "PBEsol": 143.3, "LDA": 139.6, "HSE06": 172.2}, {"member": "HfO2", "r²SCAN+rVV10": 159.0, "r²SCAN": 171.1, "PBEsol": 159.0, "LDA": 155.0, "HSE06": 187.9}, {"member": "ZrO2", "r²SCAN+rVV10": 123.6, "r²SCAN": 135.2, "PBEsol": 126.6, "LDA": 122.5, "HSE06": 155.6}], "agreement": {"margin": 2.0, "all methods": {"on_each_member's_sign": {"agree": 3, "disagree": 0}, "on_each_pair's_order": {"agree": 3, "disagree": 0}}, "r²SCAN against r²SCAN+rVV10": {"on_each_member's_sign": {"agree": 3, "disagree": 0}, "on_each_pair's_order": {"agree": 3, "disagree": 0}, "mean_difference": 11.8, "mean_absolute_difference_as_percent_of_the_mean_size": 8.3, "mean_absolute_difference_in_changes_between_members_as_percent_of_their_mean_size": 1.4}, "PBEsol against r²SCAN+rVV10": {"on_each_member's_sign": {"agree": 3, "disagree": 0}, "on_each_pair's_order": {"agree": 3, "disagree": 0}, "mean_difference": 1.33, "mean_absolute_difference_as_percent_of_the_mean_size": 0.9, "mean_absolute_difference_in_changes_between_members_as_percent_of_their_mean_size": 8.5}, "LDA against r²SCAN+rVV10": {"on_each_member's_sign": {"agree": 3, "disagree": 0}, "on_each_pair's_order": {"agree": 3, "disagree": 0}, "mean_difference": -2.6, "mean_absolute_difference_as_percent_of_the_mean_size": 1.8, "mean_absolute_difference_in_changes_between_members_as_percent_of_their_mean_size": 8.2}, "HSE06 against r²SCAN+rVV10": {"on_each_member's_sign": {"agree": 3, "disagree": 0}, "on_each_pair's_order": {"agree": 3, "disagree": 0}, "mean_difference": 30.3, "mean_absolute_difference_as_percent_of_the_mean_size": 21.4, "mean_absolute_difference_in_changes_between_members_as_percent_of_their_mean_size": 8.8}}}, {"quantity": "the barrier on the lowest free path found, in meV per formula unit", "methods_and_checks": ["DFT, from structures that the learned potential PET-MAD proposed. Each semilocal functional has its own relaxations, and any other method is a single point on those of r²SCAN+rVV10. A barrier is its top over the starting state, so it leaves out the larger climb from any lower structure on the way. On a free path the rows of atoms needn't reverse in step, so its barrier depends on the cell's size. The main method is r²SCAN+rVV10. The other methods have only the saddle that is highest in the main one. Barriers have no measured values. The nearest checks against measurements follow, for r²SCAN+rVV10. The steepest slope of a uniform reversal's energy against its polarisation, on the route where it's least, against the coercive fields along c of (111) HfO2 films with Ce, Y or Zr: 7.7 times as large on 5 values (mark 50%). This missed our marks. Films switch by nuclei and moving walls."], "members": [{"member": "Hf0.5Zr0.5O2", "r²SCAN+rVV10": 44.7, "r²SCAN": 45.4, "PBEsol": 43.3, "LDA": 38.6, "HSE06": 43.2}, {"member": "HfO2", "r²SCAN+rVV10": 57.2, "r²SCAN": 61.4, "PBEsol": 56.2, "LDA": 55.7, "HSE06": 67.3}, {"member": "ZrO2", "r²SCAN+rVV10": 28.3, "r²SCAN": 28.9, "PBEsol": 28.6, "LDA": 23.8, "HSE06": 28.6}], "agreement": {"margin": 2.0, "all methods": {"on_each_member's_sign": {"agree": 3, "disagree": 0}, "on_each_pair's_order": {"agree": 3, "disagree": 0}}, "r²SCAN against r²SCAN+rVV10": {"on_each_member's_sign": {"agree": 3, "disagree": 0}, "on_each_pair's_order": {"agree": 3, "disagree": 0}, "mean_difference": 1.83, "mean_absolute_difference_as_percent_of_the_mean_size": 4.2, "mean_absolute_difference_in_changes_between_members_as_percent_of_their_mean_size": 12.5}, "PBEsol against r²SCAN+rVV10": {"on_each_member's_sign": {"agree": 3, "disagree": 0}, "on_each_pair's_order": {"agree": 3, "disagree": 0}, "mean_difference": -0.7, "mean_absolute_difference_as_percent_of_the_mean_size": 2.1, "mean_absolute_difference_in_changes_between_members_as_percent_of_their_mean_size": 5.9}, "LDA against r²SCAN+rVV10": {"on_each_member's_sign": {"agree": 3, "disagree": 0}, "on_each_pair's_order": {"agree": 3, "disagree": 0}, "mean_difference": -4.03, "mean_absolute_difference_as_percent_of_the_mean_size": 9.3, "mean_absolute_difference_in_changes_between_members_as_percent_of_their_mean_size": 15.9}, "HSE06 against r²SCAN+rVV10": {"on_each_member's_sign": {"agree": 3, "disagree": 0}, "on_each_pair's_order": {"agree": 3, "disagree": 0}, "mean_difference": 2.97, "mean_absolute_difference_as_percent_of_the_mean_size": 9.1, "mean_absolute_difference_in_changes_between_members_as_percent_of_their_mean_size": 40.1}}}, {"quantity": "the polarisation that reverses by the tetragonal structure, in μC/cm²", "methods_and_checks": ["DFT, from structures that the learned potential PET-MAD proposed. Each semilocal functional has its own relaxations, and any other method is a single point on those of r²SCAN+rVV10. The nearest checks against measurements follow, for r²SCAN+rVV10. The polarisation by the tetragonal route, against spontaneous ones inferred from Y-doped HfO2 films: 12% off on 3 values (mark 20%). This met our marks. That polarisation, against √3 times the remanent one of (111) HfO2 films with Ce, Y or Zr: 2.1 times as large on 5 values (mark 20%); the changes are 46% off; 2 of 2 go the right way. This missed our marks. A remanent value counts only the part of a film that is polar and switches."], "members": [{"member": "Hf0.5Zr0.5O2", "r²SCAN+rVV10": 49.7, "r²SCAN": 47.8, "PBEsol": 50.2, "LDA": 52.3}, {"member": "HfO2", "r²SCAN+rVV10": 50.2, "r²SCAN": 48.4, "PBEsol": 50.5, "LDA": 52.9}, {"member": "ZrO2", "r²SCAN+rVV10": 49.3, "r²SCAN": 47.3, "PBEsol": 49.9, "LDA": 51.8}], "agreement": {"margin": 0.3, "all methods": {"on_each_member's_sign": {"agree": 3, "disagree": 0}, "on_each_pair's_order": {"agree": 1, "disagree": 0, "too_close_to_tell": 2}}, "r²SCAN against r²SCAN+rVV10": {"on_each_member's_sign": {"agree": 3, "disagree": 0}, "on_each_pair's_order": {"agree": 3, "disagree": 0}, "mean_difference": -1.9, "mean_absolute_difference_as_percent_of_the_mean_size": 3.8, "mean_absolute_difference_in_changes_between_members_as_percent_of_their_mean_size": 22.2}, "PBEsol against r²SCAN+rVV10": {"on_each_member's_sign": {"agree": 3, "disagree": 0}, "on_each_pair's_order": {"agree": 1, "disagree": 0, "too_close_to_tell": 2}, "mean_difference": 0.467, "mean_absolute_difference_as_percent_of_the_mean_size": 0.9, "mean_absolute_difference_in_changes_between_members_as_percent_of_their_mean_size": 33.3}, "LDA against r²SCAN+rVV10": {"on_each_member's_sign": {"agree": 3, "disagree": 0}, "on_each_pair's_order": {"agree": 3, "disagree": 0}, "mean_difference": 2.6, "mean_absolute_difference_as_percent_of_the_mean_size": 5.2, "mean_absolute_difference_in_changes_between_members_as_percent_of_their_mean_size": 22.2}}}, {"quantity": "the polarisation that reverses across the cation planes, in μC/cm²", "methods_and_checks": ["DFT, from structures that the learned potential PET-MAD proposed. Each semilocal functional has its own relaxations, and any other method is a single point on those of r²SCAN+rVV10. The nearest checks against measurements follow, for r²SCAN+rVV10. The polarisation by the tetragonal route, against spontaneous ones inferred from Y-doped HfO2 films: 12% off on 3 values (mark 20%). This met our marks. That polarisation, against √3 times the remanent one of (111) HfO2 films with Ce, Y or Zr: 2.1 times as large on 5 values (mark 20%); the changes are 46% off; 2 of 2 go the right way. This missed our marks. A remanent value counts only the part of a film that is polar and switches."], "members": [{"member": "Hf0.5Zr0.5O2", "r²SCAN+rVV10": 66.2, "r²SCAN": 67.6, "PBEsol": 66.3, "LDA": 66.1}, {"member": "HfO2", "r²SCAN+rVV10": 66.8, "r²SCAN": 68.0, "PBEsol": 66.8, "LDA": 66.4}, {"member": "ZrO2", "r²SCAN+rVV10": 65.6, "r²SCAN": 67.1, "PBEsol": 65.8, "LDA": 65.7}], "agreement": {"margin": 0.3, "all methods": {"on_each_member's_sign": {"agree": 3, "disagree": 0}, "on_each_pair's_order": {"agree": 2, "disagree": 0, "too_close_to_tell": 1}}, "r²SCAN against r²SCAN+rVV10": {"on_each_member's_sign": {"agree": 3, "disagree": 0}, "on_each_pair's_order": {"agree": 3, "disagree": 0}, "mean_difference": 1.37, "mean_absolute_difference_as_percent_of_the_mean_size": 2.1, "mean_absolute_difference_in_changes_between_members_as_percent_of_their_mean_size": 25.0}, "PBEsol against r²SCAN+rVV10": {"on_each_member's_sign": {"agree": 3, "disagree": 0}, "on_each_pair's_order": {"agree": 3, "disagree": 0}, "mean_difference": 0.1, "mean_absolute_difference_as_percent_of_the_mean_size": 0.2, "mean_absolute_difference_in_changes_between_members_as_percent_of_their_mean_size": 16.7}, "LDA against r²SCAN+rVV10": {"on_each_member's_sign": {"agree": 3, "disagree": 0}, "on_each_pair's_order": {"agree": 2, "disagree": 0, "too_close_to_tell": 1}, "mean_difference": -0.133, "mean_absolute_difference_as_percent_of_the_mean_size": 0.3, "mean_absolute_difference_in_changes_between_members_as_percent_of_their_mean_size": 41.7}}}]}